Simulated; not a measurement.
{"formula": "Sr6YAl(BO3)6", "space_group": "R-3", "property": "point defect", "of": {"defect": "La on Sr's site"}, "method": {"name": "r²SCAN supercell at one k-point, searched from several starting structures in PBEsol, corrected for its size, and set against HSE06's band edges", "program": "VASP 6.6.1, with our DFT code for the band edges and the permittivity, and pydefect 0.10.1 for the correction"}, "notes": ["Charges from +1 to −3 were calculated, in a supercell of 128 atoms whose images lie 12.2 Å apart. There, at one mean-value k-point, away from Γ, VASP relaxed 19 defect structures with PBEsol, and then, with r²SCAN, the best at each charge that the defect held. A relaxation stops, often at its first step in the second functional, once it is predicted to gain under 4 meV more in the first or 8 meV in the second, and that gain is counted. One that runs out of steps may have up to 50 meV left. The size correction (after Kumagai and Oba) uses a static permittivity of 10.1 to 10.4 by axis.", "Where La has a partly filled d or f shell, its levels are less sure, since r²SCAN misplaces such a shell.", "The remaining notes are on the crystal's structure and ground state.", "The gap in r²SCAN is typically 20 to 30% too narrow, by our tests."], "structure": {"cell": {"a": 12.164, "c": 9.089}, "sites": [["Sr", "18f", 0.042, 0.4725, 0.3045], ["Y", "3a", 0, 0, 0], ["Al", "3b", 0, 0, 0.5], ["B", "18f", 0.0573, 0.1901, 0.244], ["O", "18f", 0.0088, 0.2633, 0.195], ["O", "18f", 0.0312, 0.8701, 0.151], ["O", "18f", 0.0413, 0.1494, 0.3884]], "relaxed_in": "r²SCAN", "starting_structure": "a calculated one from the Materials Cloud three-dimensional crystals database, as copied in the data set Massive Atomic Diversity"}, "values": {"host_band_gap_eV": 6.82, "stable_charges": [1, -1, -3], "further_charges_may_be_stable": true, "transition_levels": [{"charges": "+1/-1", "above_valence_band_eV": 5.66, "below_conduction_band_eV": 1.16}, {"charges": "-1/-3", "above_valence_band_eV": 6.33, "below_conduction_band_eV": 0.49}], "formation_energy_with_fermi_level_at_valence_band_top_eV": {"+1": -3.85, "0": 1.88, "-1": 7.48, "-2": 13.95, "-3": 20.14}, "formation_energy_with_fermi_level_in_mid_gap_eV": -0.43, "growth_for_these_energies": {"favours_the_defect": "most", "chemical_potentials_from_elements_at_0_K_eV": {"La": -2.63, "Sr": -1.97}, "in_equilibrium_with": ["solid Sr₃(BO₃)₂ from the Materials Project", "solid LaAlO₃ from the Materials Project", "solid LaBO₃ from the Materials Project", "solid SrLa₂B₁₈ (structure by analogy)", "solid SrYO(BO₃) (structure by analogy)"]}, "capture_of_a_carrier": {"charge_before": -1, "captures": "hole", "zero_phonon_line_eV": 5.6, "relaxation_energy_eV": 1.96, "mean_phonon_energy_meV": 85, "huang_rhys_factor": 23.0, "classical_barrier_to_nonradiative_capture_eV": 1.69, "emission_peak_if_radiative_eV": 3.64, "emission_width_at_300_K_eV": 1.0}}, "ground_state": {"method": "r²SCAN", "program": "our DFT code", "energy_above_hull_meV_per_atom": 0, "magnetic_order": "none"}, "notes_on_the_results": {"notes": ["Aligned by the mean electrostatic potential, HSE06's valence-band top lies 0.85 eV below r²SCAN's, and its conduction-band bottom 0.22 eV above r²SCAN's, whose gap is 5.75 eV with the supercell's settings. Unless it is said below, a deep level stays put while those edges move, so its depth changes by that edge's shift.", "The level (+1/−1) takes more than one electron at once, but there the charge 0 lies 0.06 eV higher, so near that a negative U isn't shown. The level (−1/−3) takes more than one electron at once (negative U), and there the charge −2 lies 0.14 eV higher.", "At a charge of +1, it has 9 O at 2.49 to 2.77 Å and 3 B at 2.86 to 3.02 Å, where Sr had 9 O at 2.52 to 2.83 Å and 3 B at 2.89 to 3.02 Å. At a charge of −1, it has 8 O at 2.38 to 2.84 Å and 3 B at 2.68 to 3.13 Å, where Sr had 9 O at 2.52 to 2.83 Å and 3 B at 2.89 to 3.02 Å (of which 1 O is now 3.11 Å away), and lies 0.3 Å off the site. At a charge of −3, it has 7 O at 2.39 to 2.81 Å and 3 B at 2.76 to 3.02 Å, where Sr had 9 O at 2.52 to 2.83 Å and 3 B at 2.89 to 3.02 Å (of which 2 O are now 2.95 to 3.14 Å away), and lies 0.3 Å off the site.", "At a charge of −1 the defect can capture a hole from the valence-band top, which frees 5.60 eV. The atoms then move, by 3.9 amu^½ Å in mass-weighted distance, and give 1.96 eV to phonons, so the emission peaks at 3.64 eV. Of that relaxation, 0.38 eV is the correction for the cell's size, mostly for the ions' polarisation beyond it. The motion and its forces are only those within the cell. By the forces that set off that motion, the phonons' mean energy is 85 meV, and so the Huang–Rhys factor is 23. That makes the band 0.96 eV wide at half its height in the cold, and 1.00 eV at 300 K. The two states' parabolas cross 1.7 eV up, which is the classical barrier to capture without light. Any error in HSE06's gap passes into these energies. This capture is at the level (0/−1), 5.60 eV above the valence-band top and 1.22 eV below the conduction-band bottom. That isn't among the levels above, since the state at a charge of 0 misses being stable by 0.06 eV where it comes nearest. In that state, with one unpaired electron and 59% of the atoms' spin on one La and one B, it has 9 O at 2.51 to 3.00 Å and 3 B at 2.74 to 3.07 Å, where Sr had 9 O at 2.52 to 2.83 Å and 3 B at 2.89 to 3.02 Å. Stiff modes rule the phonons' mean energy, so the Huang–Rhys factor is a lower bound. The hole is taken from its band's edge, though by this method it first traps itself in this crystal, by 0.98 eV, which would lower the zero-phonon line by as much. In our tests in GaN, this method's emission peaks were 0.15 to 0.9 eV too low.", "O₂ is taken as no richer than at 1000 K and 1 bar, and all else is at 0 K. With the Fermi level less than 3.85 eV above the valence-band top, or less than 0.11 eV below the conduction-band bottom, its energy is below zero, so it would form until it had pushed the Fermi level back.", "By this method, the last electron at a charge of −3 is bound hardly more deeply, if at all, than one that traps itself in the perfect crystal, which gains 1.00 eV with its self-interaction avoided. So it may belong or pass to the host, and that charge may not be stable. This La has its usual valence at a charge of +1, so at −1 and −3 the last electrons may be trapped on the host's atoms beside it. Only the nearest neighbours are listed, so longer bonds may be left out. HSE06 often makes so wide a gap too narrow, by a few tenths of an eV or, in the widest, by over 2 eV, so levels may lie further from one edge or both than is given, and one just inside the true gap may be missed. The edges' error also passes into the formation energies of charged states, and of those with a shallow or localised carrier."], "on_the_method": {"known_error": "Twenty donors' levels were 0.15 eV from measured ones on average, but the seven deeper than 0.1 eV were 0.4 off and the worst 1.4; formation energies were 0.5 eV off for Schottky and Frenkel pairs, nearly all in halides, and a like calculation of neutral oxygen vacancies was 0.8 eV off."}}, "run_times": {"this_property": ["Our DFT code, r²SCAN single point (32 atoms, 3×3×3 k-mesh): 13 s on 4 vCPUs (AMD EPYC).", "Our DFT code, HSE06 single point with band energies (32 atoms, 3×3×3 k-mesh, bands at 1 k-point): 1.7 min on 16 vCPUs (Intel Xeon).", "Our DFT code, r²SCAN single point with band energies (32 atoms, 4×4×4 k-mesh, bands at 4 k-points): 12 s on 16 vCPUs (Intel Xeon).", "Our DFT code, r²SCAN DFPT Γ-point phonons, permittivity and Born charges with their ground state (32 atoms, 3×3×3 k-mesh, further k-points of its own for the field's response): 59 s on 16 vCPUs (AMD EPYC).", "pydefect, finite-size charge corrections, 21 runs: 2 to 4 s each on 4 vCPUs, summing to 49 s.", "Its runs, timed or not, include those on the perfect crystal, and any on an element, but not those behind its hull of competing phases."]}}